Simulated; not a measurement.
{"formula": "YFeRh4Ga2", "space_group": "P4/mmm", "property": "magnetic ground state among collinear orders", "method": {"name": "r²SCAN", "program": "dft", "known_error": "On metals of V to Ni other than oxides and halides in our tests, it told rightly whether a magnet has a net moment or is an antiferromagnet in 82 of 96, made strong magnets' net moments 14% too large on average, and gave moments to 13 of 22 that have no magnetic order. Its competing phases and elements may have used any of our builds. Put on one zero, their energies agreed within 0.13 meV per atom in nine of ten, but about one magnetic run in fifty ended in another state."}, "notes": ["The moments are spins alone, and a site's is that within a sphere whose radius is about 0.4 of its atom's shortest bond.", "Moments that are too large can reverse the polarisation's sign, as they do in iron.", "r²SCAN puts the magnetic metals Cr, Fe and Co too low in energy beside many of their compounds, so one that has been made can seem unstable, most of all where that element is among its competing phases.", "In our tests r²SCAN made most magnetic metals' net moments too large, a few by over half. A weak moment can be several times too large, and even a large one may not be real."], "caution": "Some of these results are doubtful; see the notes after them.", "structure": {"cell": {"a": 4.295, "c": 6.468}, "sites": [["Y", "1a", 0, 0, 0], ["Fe", "1d", 0.5, 0.5, 0.5], ["Rh", "4i", 0, 0.5, 0.2749], ["Ga", "1b", 0, 0, 0.5], ["Ga", "1c", 0.5, 0.5, 0]], "relaxed_in": "r²SCAN", "starting_structure": "a calculated one from the Open Quantum Materials Database"}, "values": {"magnetic_order": "ferromagnetic", "kind_of_order_is_decided_in_this_method": false, "net_moment_μB_per_formula_unit": 4.47, "magnetisation_T": 0.44, "site_moments_μB": {"Y": -0.05, "Fe": 3.39, "Rh": 0.34}, "spin_polarisation_at_fermi_level_percent": -56, "list_of_orders": [{"order": "parallel spins", "energy_meV_per_magnetic_atom": 0}, {"order": "spins opposed in none of the Fe–Fe pairs at 4.29 Å and half at 6.47 Å", "energy_meV_per_magnetic_atom": 10.7}, {"order": "spins opposed in none of the Fe–Fe pairs at 4.29 Å and all at 6.47 Å", "energy_meV_per_magnetic_atom": 33}, {"order": "spins opposed in half of the Fe–Fe pairs at 4.29 Å and none at 6.47 Å", "energy_meV_per_magnetic_atom": 120}, {"order": "spins opposed in all of the Fe–Fe pairs at 4.29 Å and all at 6.47 Å", "energy_meV_per_magnetic_atom": 128}]}, "ground_state": {"method": "r²SCAN", "program": "dft", "energy_above_hull_meV_per_atom": 35}, "notes_on_the_results": {"notes": ["By their coarse meshes of k-points, the list's energies can be several meV off.", "The polarisation is averaged over about 0.1 eV, and is negative since it favours the minority spin.", "The magnetic order is undecided, since the lowest states are too close to rank with confidence. One of them has opposed spins and no net moment, and the values are for another.", "This is the lowest state found from nine collinear starts. The list's distances and energies, per Fe, are from rougher runs with fewer k-points, on the structure relaxed from parallel spins. With the two compared states relaxed and with the full k-points, the best other state lies 0.4 meV per Fe higher. The best other state turns over less often than the simplest orders do, as with two layers up and two down, or unevenly, as with one spin in four. Against parallel spins, the lowest of the simplest lies at +19.2 meV per Fe with the full k-points. The list leaves out further states, from +136 up."]}}